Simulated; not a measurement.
{"formula": "NiRh4Ir4", "space_group": "I4/mmm", "property": "Mössbauer parameters", "of": {"nucleus": "193Ir"}, "method": {"name": "r²SCAN", "program": "dft", "known_error": "These runs use the DFT code's usual PAW data, as the ground state did."}, "notes": ["The hyperfine field rests on the calculated magnetic order, leaves out its orbital and dipolar parts, which can be as large, and isn't given as a value. It has hardly been tested at this nucleus, and may be several times off.", "Spin–orbit coupling is left out, which can move the gradients at and beside Ir. In our tests it moved some heavy elements' by next to nothing, and Bi's in Bi₂Se₃ by over half.", "The gradients are those of the magnetic state, whose order, uneven filling of the orbitals or slight distortion can give a site a gradient or an asymmetry that the structure's symmetry forbids."], "caution": "The crystal's structure or ground state is in some doubt; see the notes after the results.", "values": {"sites": {"Ir": {"isomer_shift_mm_per_s": 0.58, "quadrupole_splitting_mm_per_s": -0.86, "Vzz_1e21_V_per_m2": -5.15, "asymmetry": 0.7, "Vzz_axis": "at right angles to c", "contact_hyperfine_field_T": null}}}, "structure": {"cell": {"a": 8.046, "c": 3.786}, "sites": [["Ni", "2a", 0, 0, 0], ["Rh", "8i", 0.3301, 0, 0], ["Ir", "8h", 0.334, 0.334, 0]], "relaxed_in": "r²SCAN", "starting_structure": "a calculated one from the Alexandria database"}, "ground_state": {"method": "r²SCAN", "program": "dft", "energy_above_hull_meV_per_atom": 20, "magnetic_order": "antiferromagnetic", "kind_of_order_is_decided_in_this_method": false}, "notes_on_the_results": {"notes": ["The parameters are for atoms at rest. Velocities are for the γ ray of 73 keV. The splitting has the sign of eQVzz, for the ground level's tabulated quadrupole moment Q of +751 mb (Stone, IAEA, INDC(NDS)-0833, 2021).", "At Ir the calculation gives a contact hyperfine field of size 1.6 T.", "By Löwdin's projections in the DFT code, Ir's d orbitals hold 7.83 electrons, and dxy + dx²−y² − (dxz + dyz)/2 − dz² is −0.01, with z along the axis of Vzz. These counts move charge from anions to cations, so they compare only between sites with like neighbours, and to about 0.03 electron. A positive imbalance makes Vzz more positive, but uneven p orbitals, which aren't counted, often outweigh it.", "The isomer shift is against Ir metal, from the density at the nucleus by a straight line that is fitted to the measured shifts of 7 sites. So few sites make the known error itself unsure, and five of them are complex ions, which we calculated in salts of our own choice.", "The remaining notes are on the crystal's structure and ground state.", "The magnetic order is undecided, since the lowest states are too close to rank with confidence. DFT often gives a metal weak moments that the real one lacks, so this one's may not be real."]}, "run_times": {"this_property": ["r²SCAN single point with electric field gradients, 3 runs (18 atoms, 792 k-points, spin-polarised): 55 s to 1.8 min each on 16 vCPUs (Intel Xeon), summing to 3.6 min.", "r²SCAN search for the lowest filling of the orbitals with electric field gradients (18 atoms, 792 k-points, spin-polarised): 2.7 min on 16 vCPUs (Intel Xeon).", "r²SCAN single point with electric field gradients on a coarser k-mesh as a check (18 atoms, 350 k-points, spin-polarised): 3.7 min on 4 vCPUs (Intel Xeon).", "r²SCAN single point (18 atoms, 324 k-points, spin-polarised): 53 s on 16 vCPUs (AMD EPYC).", "Together these used 2.2 vCPU-hours."]}}